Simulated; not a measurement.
{"formula": "PdAgAu2", "space_group": "P4/mmm", "property": "orbital make-up of the electronic states", "method": {"name": "r²SCAN, with Löwdin's projections of the states", "program": "our DFT code", "known_error": "In our tests on 61 crystals, our DFT code and VASP agreed within 0.05 eV on a centre and 1 point on a share nine times in ten, but another choice of orbitals often changes a share by 10 to 60% of itself, and typically moves a centre by 0.1 eV, or by 0.3 for an early metal's d and 0.7 for a metal's p."}, "notes": ["Our DFT code projects the states on free atoms' orbitals, made orthogonal by Löwdin's method, and our own script averages over energy, so counts and shares are approximate.", "A shell's centre is the mean energy of the middle 80% of its filled states, over all its element's atoms, and its marks are the means around their 10% and 90% points. Its count includes its share of the bonds, so a formally empty shell has one too.", "Energies are from the Fermi level, and states are counted down to −12 eV. A shell may have gaps between its marks, so its centre is a mean and needn't be a level. Weight in a distant band can pull a mark far out, and the centre too.", "Densities of states are of both spins, and are converged to about 5%, except beside narrow peaks and in dips. Those at the Fermi level are averaged over about 0.1 eV, so beside a steep edge they take in its tail.", "These states are calculated without spin–orbit coupling, which would split Au 5d."], "caution": "Some of these results are doubtful; see the notes after them.", "values": {"filled_shells": {"Pd 4d": {"electrons_per_atom": 9.4, "centre_eV": -2.1, "lower_mark_eV": -4.8, "upper_mark_eV": -0.7}, "Ag 4d": {"electrons_per_atom": 9.9, "centre_eV": -4.56, "lower_mark_eV": -6.2, "upper_mark_eV": -2.9}, "Au 5d": {"electrons_per_atom": 9.8, "centre_eV": -4.18, "lower_mark_eV": -6.0, "upper_mark_eV": -2.0}}, "states_at_the_fermi_level_per_eV_per_atom": 0.36, "mean_states_per_eV_per_atom_in_ranges_from_the_fermi_level": {"−1.5 to 0 eV": 0.96, "−0.3 to 0 eV": 0.39, "0 to 0.3 eV": 0.3, "0 to 1.5 eV": 0.27}, "shares_at_the_fermi_level_percent": {"Pd 4d": 35, "Au 5d": 17, "Ag 4d": 3, "the rest": 45}, "states_at_the_fermi_level_per_eV_per_atom_of_its_element": {"Pd 4d": 0.51, "Ag 4d": 0.038, "Au 5d": 0.12}}, "structure": {"cell": {"a": 2.896, "c": 7.984}, "sites": [["Pd", "1a", 0, 0, 0], ["Ag", "1b", 0, 0, 0.5], ["Au", "2h", 0.5, 0.5, 0.2427]], "relaxed_in": "r²SCAN", "starting_structure": "a calculated one from the Alexandria database"}, "ground_state": {"method": "r²SCAN", "program": "our DFT code", "energy_above_hull_meV_per_atom": 15, "magnetic_order": "none"}, "notes_on_the_results": {"notes": ["Within 1.5 eV of the Fermi level the density of states, per eV and atom and averaged over about 0.1 eV, is highest (1.61) at −1.05 eV. Within 1.5 eV of the Fermi level it is lowest (0.24) at +0.85 eV.", "The rest of the states lies in shells that aren't named, such as most elements' outer s, or in no orbital, as between the atoms. At the Fermi level it is so large that the named shells are a poor description. Most metals' empty p shells aren't projected on, so their neighbours' counts and shares take in part of that weight.", "The remaining notes are on the crystal's structure and ground state.", "The crystal lies 15 meV per atom above another structure of this formula, one from Alexandria in space group P4/mmm too but with its atoms arranged differently."]}, "run_times": {"this_property": ["Our DFT code, r²SCAN single point with density of states (4 atoms, 720 k-points, 4,761-point k-mesh for the density of states): 22 s on 4 vCPUs (AMD EPYC)."]}}